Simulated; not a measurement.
{"formula": "Ni2Pd2Pt5", "space_group": "C2/m", "property": "band gap", "method": {"name": "HSE06, without phonons or spin–orbit coupling", "program": "dft", "known_error": "In our tests HSE06 closed several narrow gaps, of up to 0.3 eV, and an optical one of 0.75 eV. A zero can also be false where the real crystal has a lower symmetry."}, "notes": ["The remaining notes are on the crystal's structure and ground state.", "r²SCAN can give a metal moments that are too large, or that the real one lacks, and can choose the wrong order."], "structure": {"cell": {"a": 11.694, "b": 3.863, "c": 6.065, "beta": 109.13}, "sites": [["Ni", "4i", 0.3334, 0, 1.0017], ["Pd", "4i", 0.2218, 0, 0.3231], ["Pt", "2a", 0, 0, 0], ["Pt", "4i", 0.1172, 0, 0.6846], ["Pt", "4i", 0.4467, 0, 0.6733]], "relaxed_in": "r²SCAN", "starting_structure": "a calculated one from the Alexandria database"}, "values": {"band_gap_eV": 0.0}, "ground_state": {"method": "r²SCAN", "program": "dft", "energy_above_hull_meV_per_atom": 40, "band_gap_eV": 0.0, "band_gap_with_spin_orbit_eV": 0.0, "magnetic_order": "ferromagnetic"}, "notes_on_the_results": {"notes": ["Neither spin has a gap at the Fermi level in HSE06."]}, "run_times": {"this_property": ["HSE06 single point with band energies (9 atoms, 135 k-points, bands at 14 k-points, spin-polarised): 1.9 min on 16 vCPUs (AMD EPYC).", "HSE06 single point (9 atoms, 135 k-points, spin-polarised): 74 s on 16 vCPUs (Intel Xeon).", "Together these used 49 vCPU-minutes."]}}